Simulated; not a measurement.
{"formula": "TlAgSe", "space_group": "Pnma", "property": "quasiparticle band gap", "method": {"name": "G₀W₀ from r²SCAN with the DFT code's correction for the incomplete basis, without phonons or spin–orbit coupling, but for the values that name the coupling", "program": "The DFT code, with the basis correction from", "known_error": "In our tests on 29 compounds of Ag, G₀W₀ from r²SCAN with the basis correction and the self-energy's diagonal alone missed 16 measured band gaps by 0.2 eV on average (by 7% in the median) and by 0.4 at worst, and was too wide in 4 and too narrow in 12. It lay from 0.27 eV below to 0.70 eV above the 13 measured optical gaps, which excitons can lower, and differed from them by 9% in the median. Spin–orbit coupling was included in those tests. In our tests on nine simple compounds of Tl, Pb or Bi, with an extrapolated basis, G₀W₀ from r²SCAN was 0.3 eV too wide on average with spin–orbit coupling."}, "notes": ["For the gap with spin–orbit coupling, each band edge is moved as the coupling moves it in r²SCAN.", "Coordinates of k are in the reciprocal axes of the conventional cell."], "caution": "Some of these results are doubtful; see the notes after them.", "structure": {"cell": {"a": 8.419, "b": 4.67, "c": 7.559}, "sites": [["Tl", "4c", 0.0035, 0.25, 0.181], ["Ag", "4c", 0.3268, 0.25, 0.9155], ["Se", "4c", 0.1812, 0.25, 0.6016]], "relaxed_in": "r²SCAN", "starting_structure": "a calculated one from the Materials Project"}, "values": {"band_gap_eV": 1.27, "gap_type": "indirect, but nearly direct", "valence_top_at": "near k = (0, 0.4, 0)", "conduction_bottom_at": "zone-boundary point k = (0, 0.5, 0.5)", "least_direct_gap_eV": 1.31, "least_direct_gap_at": "near k = (0.22, 0, 0)", "numerical_error_eV": 0.25, "quasiparticle_weight_at_valence_top": 0.75, "quasiparticle_weight_at_conduction_bottom": 0.79, "gap_between_the_same_states_in_r²SCAN_eV": 0.95, "gap_between_the_same_states_with_bare_exchange_eV": 5.8, "band_gap_with_spin_orbit_eV": 1.11, "gap_type_with_spin_orbit": "indirect", "least_direct_gap_with_spin_orbit_eV": 1.19}, "ground_state": {"method": "r²SCAN", "program": "dft", "energy_above_hull_meV_per_atom": 0, "band_gap_eV": 0.91, "band_gap_with_spin_orbit_eV": 0.75, "magnetic_order": "none"}, "notes_on_the_results": {"notes": ["Other k-points, in another valley or along a flat band, lie so near an edge in energy that whether the gap is direct is too close to tell. Taken at face value, the valence band is 0.01 eV lower at a point near k = (0.22, 0, 0) than at a point near k = (0, 0.4, 0), and the conduction band is 0.03 eV higher at a point near k = (0.27, 0, 0) than at the zone-boundary point k = (0, 0.5, 0.5).", "In r²SCAN the valence-band top is at a point near k = (0.22, 0, 0), where G₀W₀'s band is too near its own top to tell which is higher.", "On 24 k-points, with the screening and the empty bands cut off at 100 eV, G₀W₀'s gap is an unconverged 1.04 eV between the final edge states. Extrapolating the mesh, from 12 and 24 points, changes that by −0.02 eV. The DFT code's own correction for the incomplete basis, taken from two further runs on that finer mesh, one without it and one with it and with the program's own choice of bands and screening cutoff, changes it by +0.25 eV. An edge lies between the mesh's points, where the correction is interpolated. The numerical error is about ±0.25 eV, mostly from the basis. The basis's share of that error isn't measured for this crystal, but is taken as 40% of the correction, and at least 0.25 eV.", "The compact d levels of Ag converge very slowly with the basis in GW, so where they form a band edge, the gap rests on the DFT code's correction for that basis, and may be off by a few tenths of an eV.", "As is usual, this G₀W₀ takes only the self-energy's diagonal, and linearises the quasiparticle equation. The weights Z are from the runs without the basis correction.", "The DFT code gives the quasiparticle levels and their correction for the basis, and our own scripts extrapolate them in k-points and interpolate them onto a denser mesh of k-points."]}, "run_times": {"this_property": ["G₀W₀@r²SCAN quasiparticle energies with their ground state (12 atoms, 12 k-points, 771 bands, 100 eV screening cutoff): 52 s on 4 vCPUs (Intel Xeon).", "G₀W₀@r²SCAN quasiparticle energies with their ground state (12 atoms, 24 k-points, 771 bands, 100 eV screening cutoff): 19 s on 16 vCPUs (AMD EPYC).", "r²SCAN single point with band energies, 2 runs (12 atoms, 90 k-points): 16 s (bands at 2 k-points) and 19 s (bands at 10 k-points) on 4 vCPUs (Intel Xeon).", "G₀W₀@r²SCAN quasiparticle energies without the basis correction, with their ground state (12 atoms, 24 k-points, 771 bands, 100 eV screening cutoff): 1.7 min on 4 vCPUs (Intel Xeon).", "G₀W₀@r²SCAN quasiparticle energies with the basis correction, with their ground state (12 atoms, 24 k-points, 494 bands, 101 eV screening cutoff): 89 s on 4 vCPUs (Intel Xeon).", "r²SCAN+SOC single point with band energies (12 atoms, 54 k-points, with a search for the band edges over many further k-points): 17 s on 16 vCPUs (AMD EPYC).", "Together these used 28 vCPU-minutes."]}}